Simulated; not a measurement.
{"formula": "CsAgPSe3", "space_group": "P2_1/c", "property": "spin–orbit splittings at the band edges", "method": {"name": "r²SCAN with spin–orbit coupling", "program": "dft", "known_error": "In our tests on 11 semiconductors with no atom heavier than tellurium, r²SCAN's split-off energies were typically 5% under the measured ones (in Carrier and Wei, arXiv:cond-mat/0403409), while its gaps are usually too narrow, and its spin splittings have had only one test against measurement (Sakano et al., arXiv:1205.3005)."}, "notes": ["The bands, and so the gap, were made self-consistent with spin–orbit coupling, with no atom moved.", "The crystal has an inversion, which with time reversal keeps every level twofold, so no band's spins are split.", "Coordinates of k are in the reciprocal axes of the conventional cell.", "The remaining notes are on the crystal's structure and ground state.", "r²SCAN+rVV10 puts Cu's and Ag's filled d levels too high, so such a compound's gap is typically 0.6 to 1.1 eV too narrow, and can close."], "structure": {"cell": {"a": 6.784, "b": 12.468, "c": 10.251, "beta": 125.39}, "sites": [["Cs", "4e", 0.2425, 0.1676, 0.4877], ["Ag", "4e", 0.1801, 0.561, 0.639], ["P", "4e", 0.3468, 0.5409, 0.3834], ["Se", "4e", 0.0672, 0.0829, 0.7469], ["Se", "4e", 0.2379, 0.6808, 0.457], ["Se", "4e", 0.4926, 0.5922, 0.2514]], "relaxed_in": "r²SCAN+rVV10", "starting_structure": "a calculated one from the Materials Project"}, "values": {"r²SCAN_gap_without_the_coupling_eV": 1.83, "r²SCAN_gap_with_the_coupling_eV": 1.82, "valence_top_at": "Γ", "conduction_bottom_at": "near k = (0.24, 0, −0.69)", "valence_spin_splitting_meV": 0, "valence_spin_splitting_coefficient_α_eV_Å": 0, "conduction_spin_splitting_meV": 0, "conduction_spin_splitting_coefficient_α_eV_Å": 0}, "measured": ["Measured: band gap 2.55 eV (powder, 295 K, diffuse reflectance)."], "ground_state": {"method": "r²SCAN+rVV10", "program": "dft", "energy_above_hull_meV_per_atom": 0, "magnetic_order": "none"}, "notes_on_the_results": {"notes": ["Without the coupling, neither edge is a threefold level that lies clear of the other bands, so no split-off energy is given."]}, "run_times": {"this_property": ["r²SCAN single point (24 atoms, 20 k-points): 20 s on 4 vCPUs (AMD EPYC).", "r²SCAN single point (24 atoms, 60 k-points): 18 s on 16 vCPUs (AMD EPYC).", "r²SCAN single point with band energies, 3 runs (24 atoms, 20 k-points): from 14 s (bands at 10 k-points) to 39 s (bands at 64 k-points) on 16 vCPUs (AMD EPYC), summing to 75 s.", "r²SCAN+SOC single point with band energies (24 atoms, 20 k-points, with a search for the band edges over many further k-points): 41 s on 16 vCPUs (AMD EPYC).", "Together these used 37 vCPU-minutes."]}}